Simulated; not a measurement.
{"series": "Capture at the levels of C_i in β-Si₃N₄", "what_changes": "the charge", "about": "These values are gathered from the members' own records, and the series may have further members that aren't given here. A pair of members is compared in the methods that have both. The methods disagree on it if two put it in opposite orders, each by more than any stated margin, and it's otherwise too close to tell if one is within that margin. Signs are counted likewise. A percentage is null where the mean size is within the margin. Agreement between methods doesn't show that they're right.", "quantities": [{"quantity": "the level above the valence band, in eV", "methods_and_checks": ["DFT, in supercells of 120 to 224 sites, with the screened hybrid HSE06, r²SCAN with 1/ε∞ of exact exchange (DD-r²SCAN), the middle-range hybrid HISS and plain r²SCAN. Each has its own band edges and its own curves, along the line between the two charges' minima. A small v is a vacancy. HSE06's levels passed their lab check, missing 55 measured ones, mostly in Si, Ge and GaN, by 0.13 eV on average (10% of the gap), while HISS's and r²SCAN's failed it. HSE06's differences within a host missed by 0.14 eV, nearly their own mean size, its only three in oxides were about 0.4 eV too shallow, and no gate oxide or silicon nitride was checked."], "members": [{"member": "(+4/+3)", "note": "Its own record has further notes. It's outside the gap in r²SCAN.", "HSE06": 0.1, "DD-r²SCAN": 0.54, "HISS": 0.51, "r²SCAN": -0.52}, {"member": "(+3/+2)", "note": "Its own record has further notes.", "HSE06": 0.57, "DD-r²SCAN": 1.19, "HISS": 1.11, "r²SCAN": 0.01}, {"member": "(+2/+1)", "note": "Its own record has further notes.", "HSE06": 0.92, "DD-r²SCAN": 1.28, "HISS": 1.22, "r²SCAN": 0.28}, {"member": "(0/-1)", "note": "Its own record has further notes. In C_i(-1) the added C has taken a site of N, and the atom between the sites is the N that it ousted."}, {"member": "(-3/-4)", "note": "-3 is never the stable charge. Its own record has further notes. The search for starts, in HSE06 or r²SCAN, met a state well under its own lowest C_i(-3), at this charge or another, in which the host had rearranged further or another defect had formed. That state wasn't taken as a start. The search for starts, in HSE06 or r²SCAN, met a state well under its own lowest C_i(-4), at this charge or another, in which the host had rearranged further or another defect had formed. That state wasn't taken as a start.", "DD-r²SCAN": 4.66, "HISS": 4.57, "r²SCAN": 3.48}]}, {"quantity": "the mean of the two charges' relaxation energies, in eV", "methods_and_checks": ["DFT, in supercells of 120 to 224 sites, with the screened hybrid HSE06, r²SCAN with 1/ε∞ of exact exchange (DD-r²SCAN), the middle-range hybrid HISS and plain r²SCAN. Each has its own band edges and its own curves, along the line between the two charges' minima. A small v is a vacancy. These missed their lab check: 20 in HSE06, mostly in GaN, were too large by 0.17 eV on average (53% of their mean), as an offset and not a factor, though changes within a host were good to 28%."], "members": [{"member": "(+4/+3)", "note": "Its own record has further notes.", "HSE06": 1.32, "DD-r²SCAN": 1.4, "r²SCAN": 1.22}, {"member": "(+3/+2)", "note": "Its own record has further notes. r²SCAN's rests on an extended curve.", "HSE06": 1.58, "DD-r²SCAN": 1.69, "HISS": 1.72, "r²SCAN": 1.54}, {"member": "(+2/+1)", "note": "Its own record has further notes.", "HSE06": 1.28, "HISS": 1.4, "r²SCAN": 1.18}, {"member": "(0/-1)", "note": "Its own record has further notes. In C_i(-1) the added C has taken a site of N, and the atom between the sites is the N that it ousted."}, {"member": "(-3/-4)", "note": "-3 is never the stable charge. Its own record has further notes.", "HSE06": 1.39, "DD-r²SCAN": 1.53, "HISS": 1.59, "r²SCAN": 1.32}]}, {"quantity": "the classical barrier to capturing a hole, in eV, where the level is in the gap and the curves give one under 2.5", "methods_and_checks": ["DFT, in supercells of 120 to 224 sites, with the screened hybrid HSE06, r²SCAN with 1/ε∞ of exact exchange (DD-r²SCAN), the middle-range hybrid HISS and plain r²SCAN. Each has its own band edges and its own curves, along the line between the two charges' minima. A small v is a vacancy. These missed their lab check: half of 16 in HSE06 were 0.12 to 2.3 eV where the measured activation energy is under 0.09, so a high one doesn't show that the real capture is slow."], "members": [{"member": "(+4/+3)", "note": "Its own record has further notes."}, {"member": "(+3/+2)", "note": "Its own record has further notes.", "DD-r²SCAN": 0.04, "HISS": 0.06}, {"member": "(+2/+1)", "note": "Its own record has further notes.", "HSE06": 0.01, "DD-r²SCAN": 0.04, "HISS": 0.02}, {"member": "(0/-1)", "note": "Its own record has further notes. In C_i(-1) the added C has taken a site of N, and the atom between the sites is the N that it ousted. HSE06's and r²SCAN's rest on an extended curve."}, {"member": "(-3/-4)", "note": "-3 is never the stable charge. Its own record has further notes. HSE06's and r²SCAN's rest on an extended curve."}]}]}